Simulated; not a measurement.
{"formula": "InGeS3", "space_group": "P-31m", "property": "dielectric response", "method": {"name": "r²SCAN perturbation theory for the field, and r²SCAN+rVV10 finite displacements for the vibrations, at 0 K", "program": "dft", "known_error": "In our tests against measurements, in r²SCAN, electronic permittivities of main-group and closed-shell compounds were typically 4% too high (65 crystals), and static ones under 20 were 4% off (85, mostly measured at room temperature)."}, "notes": ["In our tests on crystals that have gaps under 1.5 eV and no Pb or Bi, the electronic permittivity was up to 40% off.", "The indices and the reflectance, at normal incidence, hold well below the gap and above the vibrations, and the polarisability is by Clausius and Mossotti's relation. A single permittivity is a mean over directions, and the single index and the reflectance follow from the mean electronic permittivity. The principal indices are listed lowest first, and the birefringence is their spread.", "Tensors have x along a and y in the plane of a and b, and a Born tensor is that of the atom at its site's listed position, with a row for each direction of the field.", "The listed frequencies are harmonic, at Γ and transverse, with each degenerate set given once. Stability away from Γ wasn't calculated.", "The remaining notes are on the crystal's structure and ground state.", "The gap in r²SCAN+rVV10 is typically 20 to 30% too narrow, by our tests."], "values": {"static_permittivity": 11.8, "electronic_permittivity": 6.58, "ionic_permittivity": 5.18, "refractive_index": 2.57, "principal_refractive_indices": [2.193, 2.733, 2.733], "birefringence": 0.54, "reflectance_below_the_gap": 0.193, "electronic_polarisability_Å3_per_formula_unit": 17.5, "static_permittivity_tensor": [[14.9, 0, 0], [0, 14.9, 0], [0, 0, 5.45]], "electronic_permittivity_tensor": [[7.47, 0, 0], [0, 7.47, 0], [0, 0, 4.81]], "born_charges_e": [{"site": "In", "mean": 3.29, "tensor": [[4.01, 0, 0], [0, 4.01, 0], [0, 0, 1.86]]}, {"site": "Ge", "mean": 2.11, "tensor": [[2.75, 0, 0], [0, 2.75, 0], [0, 0, 0.83]]}, {"site": "S", "mean": -1.8, "tensor": [[-2.66, 0, 0.35], [0, -1.84, 0], [0.11, 0, -0.9]]}], "infrared_active_frequencies_cm-1": [92, 120, 193, 231, 275, 348, 389], "permittivity_that_each_adds": [0.0, 1.72, 2.29, 0.39, 0.2, 0.02, 0.56], "other_optical_frequencies_cm-1": [58, 105, 138, 193, 219, 229, 247, 250, 301, 388, 391], "highest_polar_longitudinal_frequency_cm-1": 415}, "structure": {"cell": {"a": 6.298, "c": 6.548}, "sites": [["In", "2c", "1/3", "2/3", 0], ["Ge", "2e", 0, 0, 0.1782], ["S", "6k", 0.3433, 0, 0.2581]], "relaxed_in": "r²SCAN+rVV10", "starting_structure": "a calculated one from the Alexandria database"}, "ground_state": {"method": "r²SCAN+rVV10", "program": "dft", "energy_above_hull_meV_per_atom": 0, "magnetic_order": "none"}, "notes_on_the_results": {"notes": ["Of the 5.18 that the ions add to the mean permittivity, 2.29 comes from the vibration at 193 cm⁻¹ (kinetic energy 89% S), 1.72 from that at 120 cm⁻¹ (50% In, 30% Ge and 21% S) and 0.56 from that at 389 cm⁻¹ (66% S and 33% Ge). The polar vibrations' mean frequency, weighted by what each adds and taken over inverse squares, is 163 cm⁻¹.", "The lowest optical vibration's kinetic energy is 85% In and 15% S, and the highest one's 58% S and 42% Ge.", "The structure's symmetry forbids piezoelectricity."]}, "run_times": {"this_property": ["r²SCAN+rVV10 finite-difference Γ-point phonons with their ground state (10 atoms, 81 k-points): 2.0 min on 16 vCPUs (AMD EPYC).", "r²SCAN DFPT permittivity and Born charges with their ground state (10 atoms, 81 k-points, 160-point k-mesh for the field's response in a reduced basis): 2.9 min on 16 vCPUs (Intel Xeon).", "Together these used 79 vCPU-minutes."]}}